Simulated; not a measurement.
{"reaction": "Se(nPr)2 → SeH(nPr) + propene", "what": "β-Hydride elimination from nPr in dipropylselenium, in the gas", "ligands": {"nPr": "propyl"}, "about": "Each species is calculated as one uncharged molecule in vacuum, in its lowest form found, whatever its form in a real solid, liquid or vapour. Molecules are chosen to fill series, and some have never been made.", "series": ["β-Hydride elimination from nPr in M(nPr)2, in the gas", "β-Hydride elimination from X in SeX2, in the gas"], "method": {"program": "The DFT code, in Gaussian basis sets, with all electrons and scalar relativity (X2C).", "structures": "Shapes, conformers and spins were searched with the learned potential OrbMol-v2. The lowest few of each spin were then relaxed in PBE0-D3(BJ), which also gave the harmonic vibrations. That used x2c-TZVPPall on C and H, and the energies' basis on other atoms.", "energies": "Single points on those structures, each with a search for lower electronic states, in x2c-TZVPPall (quadruple zeta from K on) with added diffuse functions, and with no counterpoise correction. Open shells are unrestricted, and so is a singlet where that lowers it. Each species has the spin that is lowest in ωB97M-V, which is the main method. ωB97M(2) is a double hybrid.", "CCSD(T)": "On restricted Hartree–Fock orbitals, in x2c-TZVPPall, plus MP2's change on going to x2c-QZVPPall with added diffuse functions. Hf to Hg instead have cc-pwCVTZ-PP and cc-pwCVQZ-PP, with core potentials. The valence is correlated, with any shells just under it, and the rest is frozen. It isn't extrapolated to a complete basis.", "thermal_terms": "An ideal gas at 1 bar, of rigid rotors with PBE0-D3(BJ)'s unscaled harmonic vibrations. The entropy of modes under about 100 cm⁻¹ is damped by Grimme's formula. Only one conformer counts, so entropies and free energies of floppy molecules are rough. All the methods share these terms, and the spin–orbit shift.", "charges_and_bond_orders": "Intrinsic charges and spin populations come from the DFT code's own form of intrinsic atomic orbitals, and bond orders are Wiberg–Mayer indices in similar orbitals.", "spin_orbit_coupling": "Only degenerate radicals' first-order lowering is counted, from their PBE0 orbitals, or for a free atom from the DFT code's built-in PBE atom."}, "check_against_measurements": "This kind of step is unchecked, as the check had no such case. On 16 measured enthalpies of reductive elimination (of H2, CH4, SiH4 or a halogen, mostly from groups 13 and 14), ωB97M-V is off by a mean of 11 kJ/mol (3.7%), and passes the marks that were set beforehand.", "check_of_the_search": "Of 139 random reactions that were searched again, with 2.5 times the effort and other random starts, 0 of 263 species and 2 of 32 saddles came out over 4 kJ/mol lower. The largest fall in a barrier was 41 kJ/mol (13%). The reaction enthalpies moved by a mean of 0.1 kJ/mol (0.04%). That leaves out 1 whose repeat hadn't ended.", "products_less_reactants": {"enthalpy_at_298_K_kJ_per_mol": {"ωB97M-V": 81.7, "PBE0-D3(BJ)": 93.0, "r²SCAN-D4": 83.9, "ωB97M(2)": 85.4, "CCSD(T)": 81.9}, "agreement": "The 5 values agree on its sign. They span 11 kJ/mol, or 14% of ωB97M-V's.", "its_parts_kJ_per_mol": {"ωB97M-V electronic energy": 98.8, "spin–orbit shift": 0.0, "PBE0-D3(BJ) zero-point energy": -19.5, "heating to 298 K": 2.4}, "PBE0-D3(BJ)_entropy_at_298_K_J_per_mol_K": 184, "ωB97M-V_Gibbs_energy_at_1_bar_kJ_per_mol": {"298 K": 27, "500 K": -13, "700 K": -52}, "D3(BJ)_dispersion's_part_of_PBE0's_value_kJ_per_mol": 12.9}, "barrier": {"path": "One step, in the reactant's spin, in which a hydrogen moves from the ligand's β carbon to the centre, through a four-membered ring. No other mechanism was searched, and one may be faster.", "search": "It's the lowest found in 32 tries with the learned potential OrbMol-v2, refined in PBE0-D3(BJ). Only the potential's own saddle, which lies close by, was followed downhill to both sides.", "check_against_measurements": "This reaction counts as unchecked, as the check had too few cases like it. A check on 9 measured activation energies (of β-hydride elimination from alkyls of B, Al and Ga, and of the decay of SiH4, Si2H6 and GeH4) missed its marks, as only 5 gave a saddle in PBE0. With ωB97M-V added for such saddles, 9 of the same cases give one, and ωB97M-V is off by a mean of 10 kJ/mol (6.3%), and most on Si2H6, whose saddle lies under its products. Its changes between like molecules are 83% off, and too few are clear for a verdict.", "from_the_separate_reactants_to_the_saddle_without_tunnelling": {"enthalpy_at_298_K_kJ_per_mol": {"ωB97M-V": 287.9, "PBE0-D3(BJ)": 267.0, "r²SCAN-D4": 249.3, "ωB97M(2)": 288.5, "CCSD(T)": 275.6}, "agreement": "The 5 values agree on its sign. They span 39 kJ/mol, or 14% of ωB97M-V's.", "its_parts_kJ_per_mol": {"ωB97M-V electronic energy": 309.6, "spin–orbit shift": 0.0, "PBE0-D3(BJ) zero-point energy": -22.6, "heating to 298 K": 0.9}, "PBE0-D3(BJ)_entropy_at_298_K_J_per_mol_K": 11, "ωB97M-V_Gibbs_energy_at_1_bar_kJ_per_mol": {"298 K": 285, "500 K": 282, "700 K": 280}, "D3(BJ)_dispersion's_part_of_PBE0's_value_kJ_per_mol": -1.4}, "saddle_in_PBE0-D3(BJ)": {"imaginary_wavenumber_cm⁻¹": 1818, "breaking": [{"bond": "C–H", "length_Å": 1.304, "order": 0.48}, {"bond": "Se–C", "length_Å": 2.772, "order": 0.52}], "forming": [{"bond": "Se–H", "length_Å": 1.906, "order": 0.39}], "moving_hydrogen's_intrinsic_charge_e": 0.2, "centre's_intrinsic_charge_e": -0.23, "atoms_Å": "Se 0.000 0.000 0.000; C 0.749 3.261 0.680; C -0.483 2.877 -0.119; C -1.122 1.572 0.320; H 1.526 2.499 0.591; H 1.165 4.209 0.335; H 0.508 3.375 1.741; H -1.235 3.669 -0.029; H -0.229 2.809 -1.180; H -1.376 1.605 1.385; H -2.044 1.397 -0.234; C -0.294 -2.287 3.195; C -0.441 -0.812 2.924; C 0.681 -0.014 2.687; H -0.022 -2.481 4.236; H 0.481 -2.720 2.560; H -1.225 -2.817 2.990; H -0.652 -0.718 1.641; H -1.300 -0.314 3.367; H 0.635 1.066 2.733; H 1.654 -0.447 2.495"}}, "rates": {"method": "Transition-state theory for this one path, with no tunnelling or recrossing. It's capped where the step or its reverse would outrun the collisions of hard spheres 5 Å across. It's the forward rate alone, in the high-pressure limit, so a small molecule at a reactor's pressure can be far slower, and a surface far faster. The rates aren't checked against measurements, and an error of 10 kJ/mol changes one 8-fold at 300 °C. The methods share their entropies, whose error can be tenfold too, and isn't in the spread.", "200 °C": {"log10_of_the_rate_per_s": {"ωB97M-V": -18.2, "PBE0-D3(BJ)": -15.9, "r²SCAN-D4": -13.9, "ωB97M(2)": -18.3, "CCSD(T)": -16.8}, "spread_across_methods_in_powers_of_ten": 4.3, "in_ωB97M-V": {"set_by": "the saddle", "ΔH_kJ_per_mol": 289, "log10_of_the_prefactor_of_exp(−ΔH/RT)_per_s": 13.7}}, "300 °C": {"log10_of_the_rate_per_s": {"ωB97M-V": -12.6, "PBE0-D3(BJ)": -10.6, "r²SCAN-D4": -9.0, "ωB97M(2)": -12.6, "CCSD(T)": -11.4}, "spread_across_methods_in_powers_of_ten": 3.6, "in_ωB97M-V": {"set_by": "the saddle", "ΔH_kJ_per_mol": 289, "log10_of_the_prefactor_of_exp(−ΔH/RT)_per_s": 13.8}}, "400 °C": {"log10_of_the_rate_per_s": {"ωB97M-V": -8.6, "PBE0-D3(BJ)": -6.9, "r²SCAN-D4": -5.6, "ωB97M(2)": -8.6, "CCSD(T)": -7.6}, "spread_across_methods_in_powers_of_ten": 3.0, "in_ωB97M-V": {"set_by": "the saddle", "ΔH_kJ_per_mol": 290, "log10_of_the_prefactor_of_exp(−ΔH/RT)_per_s": 13.9}}}, "species": [{"species": "Se(nPr)2", "name": "dipropylselenium", "formula": "C6H14Se", "spin": "singlet", "starts_relaxed": {"by the learned potential": 40, "by DFT, until clearly higher": 3}, "in_PBE0-D3(BJ)": {"bonds_to_the_centre": [{"ligand": "nPr", "count": 2, "distances_Å": {"Se–C": 1.95}, "bond_order": 0.99, "relaxed_force_constant_N_per_m": 248, "ligand's_intrinsic_charge_e": -0.05}], "angles_degrees": {"C–Se–C": [99]}, "centre's_charge_e": {"intrinsic": 0.11, "Bader": 0.14}, "dipole_moment_D": 1.73, "highest_filled_level_eV": -5.93, "orbital_gap_eV": 5.69, "zero_point_energy_kJ_per_mol": 496.4, "entropy_at_298_K_J_per_mol_K": 415, "strongest_harmonic_infrared_bands_[cm⁻¹,km/mol]": [[1221, 21], [1494, 30], [3044, 69], [3068, 47], [3123, 131]], "atoms_Å": "Se 0.000 0.000 0.000; C -2.509 3.355 0.986; C -1.282 2.457 0.947; C -1.540 1.185 0.166; H -3.358 2.843 1.447; H -2.318 4.264 1.559; H -2.812 3.653 -0.020; H -0.437 2.988 0.501; H -0.983 2.207 1.969; H -2.369 0.618 0.592; H -1.802 1.410 -0.870; C -0.455 -1.275 4.086; C -0.809 -0.989 2.634; C 0.339 -0.341 1.890; H -0.189 -0.357 4.615; H 0.397 -1.955 4.156; H -1.292 -1.734 4.615; H -1.093 -1.913 2.123; H -1.686 -0.336 2.597; H 0.640 0.596 2.363; H 1.215 -0.993 1.882"}}, {"species": "SeH(nPr)", "name": "hydrido(propyl)selenium", "formula": "C3H8Se", "spin": "singlet", "starts_relaxed": {"by the learned potential": 32, "by DFT, until clearly higher": 3}, "in_PBE0-D3(BJ)": {"bonds_to_the_centre": [{"ligand": "H", "count": 1, "distances_Å": {"Se–H": 1.467}, "bond_order": 0.98, "relaxed_force_constant_N_per_m": 344, "ligand's_intrinsic_charge_e": 0.06}, {"ligand": "nPr", "count": 1, "distances_Å": {"Se–C": 1.955}, "bond_order": 1.0, "relaxed_force_constant_N_per_m": 245, "ligand's_intrinsic_charge_e": -0.03}], "angles_degrees": {"C–Se–H": [95]}, "centre's_charge_e": {"intrinsic": -0.04, "Bader": 0.15}, "dipole_moment_D": 1.62, "highest_filled_level_eV": -6.44, "orbital_gap_eV": 6.06, "zero_point_energy_kJ_per_mol": 267.6, "entropy_at_298_K_J_per_mol_K": 335, "strongest_harmonic_infrared_bands_[cm⁻¹,km/mol]": [[1239, 20], [3045, 34], [3075, 18], [3120, 49], [3134, 20]], "atoms_Å": "Se 0.000 0.000 0.000; H 0.405 0.288 -1.380; C -1.668 3.963 0.127; C -0.641 2.851 -0.023; C -1.270 1.481 0.115; H -2.453 3.882 -0.629; H -1.204 4.945 0.021; H -2.148 3.926 1.108; H 0.149 2.961 0.724; H -0.151 2.927 -0.998; H -1.727 1.355 1.099; H -2.048 1.318 -0.631"}}, {"species": "propene", "name": "propene", "formula": "C3H6", "smiles": "C=CC", "spin": "singlet"}], "run_times": ["search over shapes, conformers and spins, with the learned potential OrbMol-v2, 3 runs (9 to 21 atoms): 18 to 184 s each on 4 vCPUs (AMD EPYC).", "PBE0-D3(BJ) relaxations and vibrations, in the DFT code (21 atoms): 225 s on 8 vCPUs (AMD EPYC).", "single points in four functionals, with PBE0's charges and bond orders, in the DFT code, 2 runs (21 atoms): 108 to 353 s each on 8 vCPUs (AMD EPYC).", "PBE0-D3(BJ) relaxations and vibrations, in the DFT code, 2 runs (9 to 12 atoms): 12 to 187 s each on 4 vCPUs (AMD EPYC).", "single points in four functionals, with PBE0's charges and bond orders, in the DFT code, 2 runs (9 to 12 atoms): 27 to 95 s each on 4 vCPUs (AMD EPYC).", "CCSD(T) in a triple-zeta basis, and MP2 in a quadruple-zeta one, in the DFT code, 3 runs (12 to 21 atoms): 34 to 688 s each on 16 vCPUs (AMD EPYC).", "CCSD(T) in a triple-zeta basis, and MP2 in a quadruple-zeta one, in the DFT code (9 atoms): 7 s on 8 vCPUs (AMD EPYC).", "search for the saddle point, with the learned potential OrbMol-v2 (21 atoms): 606 s on 4 vCPUs (Intel Xeon).", "PBE0-D3(BJ) saddle search and vibrations, in the DFT code (21 atoms): 157 s on 8 vCPUs (AMD EPYC)."]}